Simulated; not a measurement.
{"film": "amorphous Ga–Zn oxide (Ga:Zn = 2:1)", "defect": "one added H", "series": "Added H atoms in amorphous Ga–Zn oxide (Ga:Zn = 2:1), from site to site", "method": "Plane-wave PAW DFT in our DFT code, at the one k-point (¼, ¼, ¼) and at the film's own fixed lattice. r²SCAN found the structures, with the middle of a smooth cutoff at 330 eV in the searches and then at 540 eV. HSE06, DD-PBE0 and HISS are single points at those structures, at 510 eV. DD-PBE0 has 1/ε∞ = 0.313 of exact exchange, by the film's calculated ε∞, and HISS is a double range-separated hybrid. An even number of electrons was relaxed without spin, and then tested for a lower magnetic state in r²SCAN, but in the hybrids only at saddles with a narrow gap. \"HSE06, relaxed\" is no single point, but has each structure converged again in HSE06. At each charge DFT relaxed starting structures about the site, and for a full shell that stayed there a learned potential proposed more. The lowest form at the site was taken, which needn't be the lowest in the cell. Where hops were searched, it then settled, step by step, into any lower minimum that it reaches with its electrons kept, either over less than 0.2 eV or, if that minimum is no hop away, by a way no higher than its lowest hop. Values are for the settled form unless they say otherwise. H was searched throughout one sphere, of radius 3.5 Å about an O, so its forms lie at different places. At +1 it's a hydroxyl. At −1 it was searched as H⁻ on metal, and separately as a hydroxyl beside two electrons that metals trap within 4.2 Å of the H, and a level takes the lower of those in each method unless it says otherwise. That second search mostly began by drawing two metals together as the O between them made way. It had no learned potential, hops or settling, so how fast its form arises is unknown, and charge 0 wasn't started from it. A hop moves an O or H by over 1.5 Å to another site, or changes what an H is bonded to. It keeps any trapped electrons at every minimum and saddle on its way, and in r²SCAN has a barrier back of at least 0.15 eV. Its barrier is r²SCAN's highest saddle over the start, with no zero-point energy or correction for images. Where it has several, those within 0.1 eV of that one were tested too, and some lower ones, as where its prefactor is large. Its rate adds the waiting time over any of them that lengthens the wait by a quarter or more in some method. An untested one may still be the slowest. A rate is along that one way, and counts no time in any minimum but the start. A hop's end may fall further. A single hop may be undone, so these aren't the activation energies of diffusion. Climbing-image nudged elastic bands (NEBs) ran towards the likeliest neighbouring minima. A saddle was sought at each hump, and any that converged was relaxed down both sides, until saddles, or NEBs with no hump, joined the two ends, or a few rounds had run. The lowest hops found are given, with each sort of end in turn. Rates are from harmonic transition-state theory with quantum modes and no thermal expansion, times Skodje and Truhlar's tunnelling factor for a parabolic barrier. A prefactor is one saddle's rate divided by exp(−barrier/kT), so it includes the zero-point energy, which the barrier leaves out. Every method's rate has r²SCAN's prefactor, in which any other mode within 15 cm⁻¹ of zero counts as 15. The modes are the whole cell's, at the lower cutoff. Structures and charges are r²SCAN's. In, Ga and Zn count as bonded to O within 2.65, 2.35 and 2.5 Å, and to H within 2.45, 2.2 and 2.25. A bond to O is broken or made if it passes that by 0.15 Å on both sides. Coordinates are in Å from the O, the vacant site, the H or the middle of two H.", "film's_making": "The film is modelled by 8 cubic, periodic and stoichiometric cells of 168 atoms, with no surface and no hydrogen of their own. A learned potential cooled each from a melt, at 10 K/ps from 1,900 to 700 K, at no pressure. r²SCAN relaxed the cells to zero pressure, though a cube keeps a shear stress of about 1 GPa, and aged them: it put a vacancy (neutral, and +2) or a proton at each O, or a hydride beside each metal atom, relaxed, undid that and relaxed again, and kept any form that was over 0.04 eV lower with no O–O or metal–metal bond. A wider search can still find lower ones. A sputtered or ALD film isn't made so, and its structure may differ.", "known_errors": "At 34 sites r²SCAN's search was repeated with twice the effort and another seed. Of their 50 lowest barriers, 37 stayed within 0.05 eV. The rest moved by a median of 24%, and three several-fold, mostly as the defect began in another form. At the full cutoff and with opposite finite differences, 12 hops' r²SCAN prefactors moved by 0.08 of a decade (root mean square; 20%), but the harmonic approximation itself wasn't tested. Converged again in cells eight times as large, in r²SCAN at the lower cutoff, 61 barriers moved by 0.10 eV (root mean square; 12% of their mean), and most where the defect rearranges the film widely. Nine more had saddles whose filled level lay over r²SCAN's conduction edge or within 0.3 eV of it, and at least four of those ionised. Even with their electrons kept at the defect, the nine fell by 25% on average (17% in HSE06 at those structures), and two by over 75%. At the same structures, 31 r²SCAN barriers differed in VASP by 0.05 eV (root mean square; 6%). Against the RPA at the same structures, 36 barriers of defects with H were on average 12% lower in r²SCAN, and 7 to 8% in HSE06 and DD-PBE0, while HISS's scattered by 12%. For 24 of bare vacancies, the root mean square difference was 5% in HSE06 and DD-PBE0, 10% in r²SCAN and 14% in HISS. ", "lab_check": "We found no measurement of single hops in a film, or of H⁻'s, so only H⁺'s long-range diffusion was tested. For H⁺ in crystalline In₂O₃, HSE06's diffusivity at 450 °C was 6 times the measured one, within our bar of 30 times, but its activation energy was 44% (0.21 eV) too high, which misses our bar of 25%. In amorphous InGaZnO₄, HSE06's diffusivity (a geometric mean of eight cells) was off from four measured ones by a factor of 12 (from the logarithms' root mean square), within the bar of 30, being about 12 times too low at 100 °C and 19 times too high at 400. Its activation energy was 54% (0.44 eV) over the slope through those four, which misses the bar of 25%, and the other methods' were 46 to 68% over. The search was widened after the first comparison, in which HSE06 had a factor of 14 and 61%. The four are from one study, by way of a later paper's figure, of films rich in H whose ratio we took to be 1:1:1, and don't lie on one line: deuterium's slope up to 200 °C is 0.89 eV, and H's from 300 °C is 1.29. In crystalline ZnO, where we set no bar as measured slopes disagree, HSE06's diffusivity at 300 °C was about 85 times two measured ones, which traps may lower. Models of films' anneals and transistors' drift that were built on like calculations have missed their tests against measurements.", "cell": {"atoms": "Ga48 Zn24 O96", "side_Å": 12.69, "film's_density_g/cm³": 5.08}, "site": "cell 3, site 101, an O that was chosen at random, apart from its cell's others", "charges": [{"charge": "+1", "start": {"hydrogen_is": "a hydroxyl", "hydrogen": [{"nearest_O_Å": 0.99, "next_O_Å": 1.78, "between_those_O_Å": 2.71, "nearest_O's_metals": "Ga at 1.92 Å (4 O), Ga at 1.94 Å (5 O)", "Bader_charge_e": 0.63}]}, "search": "22 relaxations at neighbouring places, 43 NEBs and 52 saddles", "hops": [{"hop": "the proton moves to another O", "saddles_on_the_way": 3, "at_the_highest": "H turns on its O", "H_moves_Å": [1.73], "film's_change": {"furthest_move": "Ga by 0.61 Å", "move_over_0.5_Å": "1 Ga", "bonds_broken": "1 Ga–O", "bonds_made": "1 Ga–O"}, "saddle": {"its_unstable_mode_moves_most": "H", "hydrogen": [{"nearest_O_Å": 0.979, "next_O_Å": 2.13, "between_those_O_Å": 2.92, "nearest_O's_metals": "Ga at 1.85 Å (4 O), Ga at 1.85 Å (4 O)", "Bader_charge_e": 0.64}], "atoms_within_3.5_Å_of_the_moving_H_xyz": "H 0.00 0.00 0.00; O -0.83 -0.52 -0.02; O 0.60 1.96 -0.58; Ga -1.51 -0.48 -1.74; O 2.25 -0.45 -0.68; Ga -1.04 -1.87 1.23; O -0.35 1.42 2.06; Ga 0.97 0.24 2.54; O 0.04 -0.54 -2.74; Ga 2.23 1.30 -1.22; O 0.24 -1.48 2.44; Ga -0.87 2.51 -1.60; O -2.23 1.17 -2.02; Ga -0.11 3.02 1.16; Zn -2.27 1.62 1.72; O 2.53 0.98 2.04; O -1.73 3.01 0.18", "imaginary_wavenumber_cm⁻¹": 250}, "end": {"hydrogen_is": "a hydroxyl", "hydrogen": [{"nearest_O_Å": 0.991, "next_O_Å": 1.88, "between_those_O_Å": 2.87, "nearest_O's_metals": "Ga at 1.94 Å (4 O), Ga at 1.99 Å (4 O)", "Bader_charge_e": 0.63}]}, "end_over_the_start_eV": {"r²SCAN": -0.11, "HSE06": -0.16, "DD-PBE0": -0.18, "HISS": -0.21, "HSE06, relaxed": -0.17}, "barrier_eV": {"r²SCAN": 0.4, "HSE06": 0.42, "DD-PBE0": 0.43, "HISS": 0.47}, "barrier's_range_across_methods": {"eV": 0.07, "percent_of_their_mean": 16}, "zero-point_change_eV": -0.04, "rates": {"100 °C": {"prefactor_THz": 21.0, "log10_of_the_rate_per_second": {"r²SCAN": 7.9, "HSE06": 7.7, "DD-PBE0": 7.5, "HISS": 7.0}, "range_in_decades": 0.9, "H's_rate_over_D's": 1.3}, "250 °C": {"prefactor_THz": 19.0, "log10_of_the_rate_per_second": {"r²SCAN": 9.4, "HSE06": 9.2, "DD-PBE0": 9.1, "HISS": 8.7}, "range_in_decades": 0.7, "H's_rate_over_D's": 1.3}, "400 °C": {"prefactor_THz": 18.0, "log10_of_the_rate_per_second": {"r²SCAN": 10.3, "HSE06": 10.1, "DD-PBE0": 10.0, "HISS": 9.7}, "range_in_decades": 0.5, "H's_rate_over_D's": 1.3}}, "notes": ["At the saddle, a run in relaxed HSE06 failed."]}, {"hop": "the proton moves to another O", "saddles_on_the_way": 4, "H_moves_Å": [3.36], "film's_change": {"furthest_move": "Ga by 1.14 Å", "move_over_0.5_Å": "1 Ga, 1 O and 2 Zn", "bonds_broken": "1 Ga–O and 2 Zn–O", "bonds_made": "2 Ga–O and 2 Zn–O"}, "saddle": {"its_unstable_mode_moves_most": "H", "hydrogen": [{"nearest_O_Å": 1.242, "next_O_Å": 1.27, "between_those_O_Å": 2.5, "nearest_O's_metals": "Ga at 1.85 Å (4 O), Ga at 1.93 Å (5 O)", "Bader_charge_e": 0.62}], "atoms_within_3.5_Å_of_the_moving_H_xyz": "H 0.00 0.00 0.00; O -1.10 -0.55 -0.15; O 1.19 0.35 0.27; Ga -0.32 -1.93 -1.10; Zn 0.52 2.04 1.15; O 0.52 -0.98 -2.36; Zn 1.96 -0.84 1.60; O -1.44 1.94 1.29; O -0.49 2.04 -1.86; Ga -2.75 0.07 -0.95; Zn 2.69 0.96 -0.98; O 0.43 -1.70 2.65; Ga -0.60 0.73 -3.17; Ga -2.46 0.71 2.17", "imaginary_wavenumber_cm⁻¹": 1177}, "end": {"hydrogen_is": "a hydroxyl", "hydrogen": [{"nearest_O_Å": 0.991, "next_O_Å": 1.86, "between_those_O_Å": 2.81, "nearest_O's_metals": "Zn at 1.97 Å (4 O), Zn at 2.01 Å (4 O), Zn at 2.15 Å (4 O)", "Bader_charge_e": 0.62}]}, "end_over_the_start_eV": {"r²SCAN": 0.47, "HSE06": 0.47, "DD-PBE0": 0.48, "HISS": 0.53, "HSE06, relaxed": 0.47}, "barrier_eV": {"r²SCAN": 1.02, "HSE06": 1.09, "DD-PBE0": 1.15, "HISS": 1.25, "HSE06, relaxed": 1.09}, "barrier's_range_across_methods": {"eV": 0.23, "percent_of_their_mean": 21}, "zero-point_change_eV": -0.14, "rates": {"100 °C": {"prefactor_THz": 790.0, "log10_of_the_rate_per_second": {"r²SCAN": 1.1, "HSE06": 0.1, "DD-PBE0": -0.6, "HISS": -2.0, "HSE06, relaxed": 0.1}, "range_in_decades": 3.2, "H's_rate_over_D's": 6.3}, "250 °C": {"prefactor_THz": 150.0, "log10_of_the_rate_per_second": {"r²SCAN": 4.4, "HSE06": 3.6, "DD-PBE0": 3.1, "HISS": 2.1, "HSE06, relaxed": 3.7}, "range_in_decades": 2.3, "H's_rate_over_D's": 3.4}, "400 °C": {"prefactor_THz": 72.0, "log10_of_the_rate_per_second": {"r²SCAN": 6.2, "HSE06": 5.7, "DD-PBE0": 5.3, "HISS": 4.5, "HSE06, relaxed": 5.7}, "range_in_decades": 1.8, "H's_rate_over_D's": 2.5}}}, {"hop": "the proton moves to another O", "saddles_on_the_way": 4, "H_moves_Å": [4.63], "film's_change": {"furthest_move": "Zn by 1.31 Å", "move_over_0.5_Å": "7 Zn and 7 O", "bonds_broken": "8 Zn–O", "bonds_made": "8 Zn–O"}, "saddle": {"its_unstable_mode_moves_most": "H", "hydrogen": [{"nearest_O_Å": 1.227, "next_O_Å": 1.26, "between_those_O_Å": 2.46, "nearest_O's_metals": "Ga at 1.90 Å (5 O), Ga at 1.92 Å (5 O), Zn at 2.33 Å (5 O)", "Bader_charge_e": 0.61}], "atoms_within_3.5_Å_of_the_moving_H_xyz": "H 0.00 0.00 0.00; O -1.21 -0.16 0.05; O 1.21 -0.03 -0.33; Zn -0.54 1.65 -1.24; Ga -1.01 -2.01 0.45; Ga 1.15 -1.19 -1.86; Zn 1.82 -0.83 1.66; O -0.66 2.44 0.65; O -0.53 -2.08 -1.61; O 0.00 0.27 -2.67; O 0.42 -0.01 2.73; O 0.59 -2.45 1.24; Ga -2.71 0.12 1.22; Ga 2.78 1.10 -0.24; Ga -0.28 1.72 2.49; Zn -1.78 -0.65 -2.69; O -1.90 -1.54 2.21", "imaginary_wavenumber_cm⁻¹": 1073}, "end": {"hydrogen_is": "a hydroxyl", "hydrogen": [{"nearest_O_Å": 0.985, "next_O_Å": 1.77, "between_those_O_Å": 2.73, "nearest_O's_metals": "Ga at 1.91 Å (5 O), Ga at 1.93 Å (5 O)", "Bader_charge_e": 0.61}]}, "end_over_the_start_eV": {"r²SCAN": 0.74, "HSE06": 0.78, "DD-PBE0": 0.83, "HISS": 0.93, "HSE06, relaxed": 0.78}, "barrier_eV": {"r²SCAN": 1.27, "HSE06": 1.36, "DD-PBE0": 1.45, "HISS": 1.61, "HSE06, relaxed": 1.37}, "barrier's_range_across_methods": {"eV": 0.33, "percent_of_their_mean": 24}, "zero-point_change_eV": -0.19, "rates": {"100 °C": {"prefactor_THz": 8600.0, "log10_of_the_rate_per_second": {"r²SCAN": -1.2, "HSE06": -2.5, "DD-PBE0": -3.6, "HISS": -5.8, "HSE06, relaxed": -2.5}, "range_in_decades": 4.5, "H's_rate_over_D's": 5.4}, "250 °C": {"prefactor_THz": 1700.0, "log10_of_the_rate_per_second": {"r²SCAN": 3.0, "HSE06": 2.1, "DD-PBE0": 1.3, "HISS": -0.3, "HSE06, relaxed": 2.1}, "range_in_decades": 3.2, "H's_rate_over_D's": 3.2}, "400 °C": {"prefactor_THz": 760.0, "log10_of_the_rate_per_second": {"r²SCAN": 5.4, "HSE06": 4.7, "DD-PBE0": 4.0, "HISS": 2.9, "HSE06, relaxed": 4.7}, "range_in_decades": 2.5, "H's_rate_over_D's": 2.4}}}]}, {"charge": "−1", "start": {"hydrogen_is": "H on metal", "hydrogen": [{"nearest_O_Å": 2.352, "its_metals": "Ga at 1.56 Å (3 O), Ga at 2.04 Å (4 O)", "Bader_charge_e": -0.44}]}, "search": "22 relaxations at neighbouring places, 13 NEBs and 19 saddles", "hops": [{"hop": "H moves among the metals", "saddles_on_the_way": 1, "H_moves_Å": [2.48], "film's_change": {"furthest_move": "O by 1.36 Å", "move_over_0.5_Å": "1 O", "bonds_broken": "1 Ga–O and 1 Zn–O", "bonds_made": "1 Ga–O"}, "saddle": {"its_unstable_mode_moves_most": "H", "hydrogen": [{"nearest_O_Å": 2.356, "its_metals": "Ga at 1.66 Å (4 O)", "Bader_charge_e": -0.47}], "atoms_within_3.5_Å_of_the_moving_H_xyz": "H 0.00 0.00 0.00; Ga 1.65 0.13 0.13; Zn -0.71 -1.90 1.16; O 1.58 -1.72 -0.31; O 1.24 2.02 -0.16; O -1.34 -2.05 -0.64; Ga 0.28 1.86 -1.74; Ga 0.23 -2.03 -1.60; O -1.42 1.10 -2.02; O 2.22 0.23 1.86; O -2.37 1.57 0.65; O -1.89 -1.02 2.34; O -0.37 1.48 2.81; O 1.51 1.05 -2.84; O -0.25 -1.25 -3.21; Ga -3.06 0.20 1.59; O 3.38 0.32 -0.81", "imaginary_wavenumber_cm⁻¹": 245}, "end": {"hydrogen_is": "H on metal", "hydrogen": [{"nearest_O_Å": 2.462, "its_metals": "Zn at 1.67 Å (3 O), Ga at 1.81 Å (4 O)", "Bader_charge_e": -0.47}]}, "end_over_the_start_eV": {"r²SCAN": 0.57, "HSE06": 0.56, "DD-PBE0": 0.57, "HISS": 0.59, "HSE06, relaxed": 0.56}, "barrier_eV": {"r²SCAN": 0.83, "HSE06": 0.77, "DD-PBE0": 0.73, "HISS": 0.7, "HSE06, relaxed": 0.77}, "barrier's_range_across_methods": {"eV": 0.13, "percent_of_their_mean": 17}, "zero-point_change_eV": -0.01, "rates": {"100 °C": {"prefactor_THz": 21.0, "log10_of_the_rate_per_second": {"r²SCAN": 2.1, "HSE06": 2.9, "DD-PBE0": 3.4, "HISS": 3.8, "HSE06, relaxed": 2.9}, "range_in_decades": 1.8, "H's_rate_over_D's": 1.5}, "250 °C": {"prefactor_THz": 20.0, "log10_of_the_rate_per_second": {"r²SCAN": 5.3, "HSE06": 5.9, "DD-PBE0": 6.2, "HISS": 6.5, "HSE06, relaxed": 5.9}, "range_in_decades": 1.3, "H's_rate_over_D's": 1.3}, "400 °C": {"prefactor_THz": 20.0, "log10_of_the_rate_per_second": {"r²SCAN": 7.1, "HSE06": 7.5, "DD-PBE0": 7.8, "HISS": 8.0, "HSE06, relaxed": 7.5}, "range_in_decades": 1.0, "H's_rate_over_D's": 1.3}}}, {"hop": "from H on metal to a hydroxyl", "saddles_on_the_way": 1, "H_moves_Å": [1.59], "film's_change": {"furthest_move": "O by 0.60 Å", "move_over_0.5_Å": "1 O and 1 Ga", "bonds_broken": "1 Ga–O", "bonds_made": "1 Ga–O"}, "saddle": {"its_unstable_mode_moves_most": "H", "hydrogen": [{"nearest_O_Å": 1.305, "next_O_Å": 2.49, "between_those_O_Å": 2.78, "nearest_O's_metals": "Ga at 1.86 Å (4 O), Zn at 2.00 Å (4 O), Ga at 2.14 Å (5 O)", "its_metals": "Ga at 1.81 Å (3 O)", "Bader_charge_e": 0.14}], "atoms_within_3.5_Å_of_the_moving_H_xyz": "H 0.00 0.00 0.00; O 0.29 1.11 -0.62; Ga -1.06 -1.37 0.51; Ga -1.01 1.99 0.38; O 2.09 0.29 1.33; Ga 0.64 0.31 2.47; O -1.90 -1.22 -1.23; Ga 2.32 1.48 -0.08; O -0.14 1.96 2.03; Zn 0.02 1.22 -2.60; O -2.70 1.19 0.14; Ga -2.85 0.32 -1.54; O 0.00 -1.31 3.03; Zn -0.81 -1.67 -2.73; O 2.71 -1.88 -0.34; O -0.04 -3.24 0.82; Ga 1.37 -3.14 -0.52; O -2.55 -1.73 1.59", "imaginary_wavenumber_cm⁻¹": 1193}, "end": {"hydrogen_is": "a hydroxyl", "hydrogen": [{"nearest_O_Å": 0.978, "next_O_Å": 2.53, "between_those_O_Å": 2.88, "nearest_O's_metals": "Ga at 1.89 Å (4 O), Zn at 2.05 Å (4 O)", "Bader_charge_e": 0.56}], "trapped_electrons": {"of_the_highest_filled_level": "Ga with 2 O has 27% (and gains 0.94 e), Ga with 4 O has 8% (and gains 0.20 e)", "closest_of_those_metals": "Ga–Ga at 2.71 Å, against 3.38 in the perfect film"}}, "end_over_the_start_eV": {"r²SCAN": 0.5, "HSE06": 0.44, "DD-PBE0": 0.48, "HISS": 0.58, "HSE06, relaxed": 0.44}, "barrier_eV": {"r²SCAN": 0.91, "HSE06": 0.96, "DD-PBE0": 1.04, "HISS": 1.18, "HSE06, relaxed": 0.96}, "barrier's_range_across_methods": {"eV": 0.27, "percent_of_their_mean": 27}, "zero-point_change_eV": -0.09, "rates": {"100 °C": {"prefactor_THz": 500.0, "log10_of_the_rate_per_second": {"r²SCAN": 2.4, "HSE06": 1.8, "DD-PBE0": 0.7, "HISS": -1.2, "HSE06, relaxed": 1.8}, "range_in_decades": 3.6, "H's_rate_over_D's": 3.7}, "250 °C": {"prefactor_THz": 160.0, "log10_of_the_rate_per_second": {"r²SCAN": 5.4, "HSE06": 5.0, "DD-PBE0": 4.2, "HISS": 2.8, "HSE06, relaxed": 5.0}, "range_in_decades": 2.6, "H's_rate_over_D's": 2.3}, "400 °C": {"prefactor_THz": 100.0, "log10_of_the_rate_per_second": {"r²SCAN": 7.2, "HSE06": 6.8, "DD-PBE0": 6.2, "HISS": 5.2, "HSE06, relaxed": 6.8}, "range_in_decades": 2.0, "H's_rate_over_D's": 1.9}}}]}], "note_on_the_runs": "A run of rough relaxations has up to four, with the time of all and the steps of the longest.", "run_times": ["rough r²SCAN relaxations of a search, in our DFT code, 12 runs (169 atoms): 340 to 789 s each on 4 vCPUs (AMD EPYC, Intel Xeon).", "rough r²SCAN bands, with their saddles and descents, in our DFT code, 56 runs (169 atoms): 328 to 6,383 s each on 4 vCPUs (AMD EPYC, Intel Xeon).", "r²SCAN saddle search and single point, in our DFT code, 5 runs (169 atoms): 526 to 1,871 s each on 8 vCPUs (Intel Xeon).", "single points in HSE06, DD-PBE0, HISS, with the search for lower states, in our DFT code, 10 runs (169 atoms): 38 to 66 s each on one H100.", "r²SCAN relaxation and single point, in our DFT code, 5 runs (169 atoms): 170 to 695 s each on 8 vCPUs (AMD EPYC, Intel Xeon).", "HSE06 relaxation and single point, in our DFT code, 5 runs (169 atoms): 21 to 39 s each on one H100.", "the whole cell's rough r²SCAN force constants, by finite differences, in our DFT code, 9 runs (169 atoms): 168 to 259 s each on one H100.", "HSE06 saddle search and single point, in our DFT code, 4 runs (169 atoms): 24 to 32 s each on one H100.", "single points in r²SCAN, HSE06, DD-PBE0, HISS, with the search for lower states, in our DFT code, 4 runs (169 atoms): 44 to 50 s each on one H100."]}